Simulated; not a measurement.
{"formula": "RbAgYCl6", "space_group": "C2", "property": "Bader charges", "method": {"name": "r²SCAN+rVV10, with Bader's analysis of the density", "program": "our DFT code", "known_error": "In our tests on over 100 crystals, our DFT code's and VASP's mean charges of an element differed by 0.01 e in the median, and by about 0.3 e at most, in perchlorates, where our DFT code's match a calculation with all the electrons."}, "notes": ["Sites are numbered by element in the order of the structure's list, and are given only where an element's atoms differ by 0.05 e or more.", "A Bader charge is not an oxidation state: in a salt it's usually smaller, and in an alloy it also counts how the atoms share the space.", "Our own script averages the atoms' charges, and gives any maximum of the density on a bond between two like atoms of a non-metal or metalloid to those atoms.", "The remaining notes are on the crystal's structure and ground state.", "Without a U, the gap in r²SCAN+rVV10 of a compound with moments on an open d shell can be several times too narrow.", "r²SCAN+rVV10 can choose the wrong magnetic order, or give one to a crystal that really has none."], "caution": "The crystal's structure or ground state is in some doubt; see the notes after the results.", "structure": {"cell": {"a": 7.082, "b": 11.212, "c": 7.099, "beta": 94.46}, "sites": [["Rb", "2a", 0, 0, 0], ["Ag", "2b", 0, 0.3153, 0.5], ["Y", "2b", 0, 0.6617, 0.5], ["Cl", "4c", 0.124, 0.4749, 0.7139], ["Cl", "4c", 0.1815, 0.7952, 0.7456], ["Cl", "4c", 0.1865, 0.163, 0.6877]], "relaxed_in": "r²SCAN+rVV10", "starting_structure": "a calculated one from the Alexandria database"}, "values": {"mean_charges_e": {"Rb": 0.89, "Ag": 0.86, "Y": 2.18, "Cl": -0.66}, "charges_of_unlike_sites_e": {"Cl1": -0.6, "Cl2": -0.74, "Cl3": -0.62}, "mean_basin_volumes_Å3": {"Rb": 28.9, "Ag": 17.0, "Y": 14.0, "Cl": 34.3}}, "ground_state": {"method": "r²SCAN+rVV10", "program": "our DFT code", "energy_above_hull_meV_per_atom": 71, "magnetic_order": "antiferromagnetic", "kind_of_order_is_decided_in_this_method": false}, "notes_on_the_results": {"notes": ["The basins leave out 5% of the cell, where the density is under 0.001 electrons per bohr³.", "The remaining notes are on the crystal's structure and ground state.", "The magnetic order is undecided, since the lowest states are too close to rank with confidence.", "The gap depends on the order: in r²SCAN+rVV10 and on the same k-points, another state, with a net moment of 1.0 μB per formula unit, has a gap that is 0.06 eV narrower."]}, "run_times": {"this_property": ["Our DFT code, r²SCAN+rVV10 single point with Bader charges (18 atoms, 64 k-points, spin-polarised): 57 s on 16 vCPUs (Intel Xeon)."]}}